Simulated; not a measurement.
{"formula": "K2PaCl4F2", "space_group": "C2/m", "property": "refractive index and optical absorption", "method": {"name": "r²SCAN+rVV10 by independent particles, moved to HSE06's gap, without excitons, local fields, phonons or spin–orbit coupling", "program": "dft", "known_error": "We have no test on magnets, and in our tests on 54 other crystals with direct gaps over 1.2 eV, it missed the refractive index measured below the gap by 3% on average."}, "notes": ["Spin–orbit coupling, which is left out, splits a partly filled f shell, and may change the gap and this spectrum markedly.", "The onsets share the error of HSE06's gap. We have no test on such magnets, and in our tests on four magnetic dioxides of actinides HSE06 missed the measured gap by 0.3 eV on average.", "Coordinates of k are in the reciprocal axes of the conventional cell.", "The remaining notes are on the crystal's structure and ground state.", "Few compounds of Pa have been made, so a missing competing phase is likelier than usual.", "A partly filled 5f shell has several states in r²SCAN, and a calculation can end in one that is up to 0.1 eV per atom above the lowest, with another gap and another ranking of the magnetic orders.", "r²SCAN puts the filled 5f levels of protactinium too high and the empty ones too low, so the real gap may be much wider than r²SCAN's, as it was by 1.5 to 2 eV in our tests of three dioxides.", "With spin–orbit coupling a gap in r²SCAN+rVV10 is usually too narrow, so it needn't be nearer the real one than the gap without.", "r²SCAN+rVV10 can choose the wrong magnetic order, or give one to a crystal that really has none."], "caution": "Some of these results are doubtful; see the notes after them.", "values": {"refractive_index_at_long_wavelengths": 1.62, "electronic_permittivity": 2.63, "refractive_index_at_589_nm": 1.64, "refractive_index_at_589_nm_by_polarisation": {"at 46° from c": 1.6, "at 36° from a": 1.65, "along b": 1.67}, "birefringence_at_long_wavelengths": 0.071, "birefringence_at_589_nm": 0.076, "abbe_number": 53, "onset_of_direct_absorption_at_1_per_μm_eV": 4.43, "onset_above_band_gap_eV": 1.08, "onset_of_direct_absorption_at_10_per_μm_eV": 7.06, "direct_absorption_at_589_nm_per_μm": 0, "efficiency_of_an_ideal_solar_cell_0.5_μm_thick_by_direct_absorption_percent": 0.2}, "structure": {"cell": {"a": 11.266, "b": 7.495, "c": 5.392, "beta": 99.83}, "sites": [["K", "4i", 0.3339, 0, 0.6827], ["Pa", "2a", 0, 0, 0], ["Cl", "8j", 0.1097, 0.2634, 0.7868], ["F", "4i", 0.146, 0, 0.3034]], "relaxed_in": "r²SCAN+rVV10", "starting_structure": "a calculated one from the Alexandria database"}, "ground_state": {"method": "r²SCAN+rVV10", "program": "dft", "energy_above_hull_meV_per_atom": 31, "magnetic_order": "ferromagnetic", "kind_of_order_is_decided_in_this_method": false}, "notes_on_the_results": {"notes": ["Every transition is moved up by 2.10 eV, which makes the least direct gap 3.34 eV, as in HSE06. That is also its band gap.", "The transition across r²SCAN+rVV10's least direct gap, at the zone-boundary point k = (0.5, 0.5, 0), is forbidden or nearly so: its Kane energy 2|p|²/m is under 0.01 eV. No transition at that point up to 3.0 eV higher has a mean Kane energy of 1 eV.", "Direct absorption that is under 1 per μm, but can still matter in a thick piece, begins at the least direct gap of 3.34 eV.", "Some polarisation reaches 1 per μm at 3.45 eV, and each has done so by 5.40 eV. But they don't all reach it at once until 6.94 eV.", "Up to 10 eV, the mean ε₂, smoothed by 0.1 eV, has peaks of 0.12 at 4.6 eV, 0.38 at 5.5 eV, 1.0 at 7.5 eV and 2.5 at 8.9 eV.", "The shift exceeds the gap that it corrects, so the strength of the absorption near the edge is uncertain. Where that absorption is strong, the index is uncertain too, even at long wavelengths. In a magnet one shift for all transitions is crude, and those within an ion's own shell, which colour many such crystals, are missing. With Pa, spin–orbit coupling could lower the edge by anything from almost nothing to about 1.2 eV, and no value from this spectrum is corrected for that. If p, d or f levels of Pa form a band edge, spin–orbit coupling mixes them, which can brighten a weak or forbidden transition, though not one that parity forbids, and can shrink the spread between polarisations. r²SCAN+rVV10 misplaces the f levels of Pa, so the transitions from or to them are unreliable.", "The remaining notes are on the crystal's structure and ground state.", "The ground state's moments on protactinium are the spins alone, without the orbital moments that spin–orbit coupling brings. The real moments on protactinium, and their order, may be quite different, or they may vanish.", "The magnetic order is undecided, since the lowest states are too close to rank with confidence.", "The gap depends on the order: in r²SCAN+rVV10 and on the same k-points, another state, with opposed spins and no net moment, has a gap that is 0.06 eV wider."]}, "run_times": {"this_property": ["HSE06 single point with band energies, 2 runs (9 atoms, 36 k-points, bands at 7 k-points, spin-polarised): 2.1 to 2.8 min each on 16 vCPUs (Intel Xeon).", "PBEsol+U single point, 2 runs (9 atoms, 12 k-points, spin-polarised): 8 to 11 s each on 4 vCPUs (Intel Xeon).", "PBEsol+U search for the lowest filling of the orbitals (9 atoms, 12 k-points, spin-polarised, light settings): 39 s on 4 vCPUs (Intel Xeon).", "r²SCAN+rVV10 single point with independent-particle optics, 2 runs (9 atoms, 252 k-points, spin-polarised): 67 s (1 k-point for the optics, 26 empty bands) and 3.9 min (54 empty bands, k·p interpolation between the k-points) on 16 vCPUs (Intel Xeon).", "Together these used 2.7 vCPU-hours."]}}